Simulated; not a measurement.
{"material": "amorphous SiO₂/largely crystalline HfO₂ with an oxide layer of 75% Al and 25% Zr", "family": "dipole layers between amorphous silica and largely crystalline hafnia", "design": {"dopant": "Al", "codopant": "Zr", "share": 25}, "added_cations_1e14_per_cm2": {"Al": 5.44, "Zr": 1.81}, "method": "Learned potentials made this structure. NEP89 quenched the two films, and PET-MAD relaxed them, and then, with every mass set to 25 u, melted the middle of the stack at 5000 K, held it at 3200 K for 4.5 ps, cooled it to 1400 K in 9 ps and then to 100 K, and relaxed it. r²SCAN at 500 eV (PAW, Γ point, dipole correction) then relaxed it for up to 12 steps, towards 0.12 eV/Å. Atoms tagged 0 stayed where the potentials put them, and those tagged 2 moved as one body. The undoped stacks' and crystalline oxides' values were calculated beforehand in the DFT code, with the same PAW files. A threshold shift is the vacuum step of a blank, which is the same stack with a layer of HfO₂, less this stack's.", "check_against_measurements": "This method missed its check: for six elements, differences between mean shifts were 0.32 V off, where 0.25 was allowed and predicting no change gives 0.44. That supports a large change's direction, and not its size. The other quantities are unchecked. Measured with Al alone, in other stacks: +40 mV for each 10¹⁴/cm² (Suarez-Segovia et al., IEEE Electron Device Letters), and +0.12 V for 0.56 nm of its oxide (Zheng et al., IEEE Transactions on Electron Devices, 2022). No measured shift was compared for Zr.", "limits": "There is no silicon channel, gate metal or fixed charge, and the layer was put at the interface by hand. The potentials have no explicit long-range electrostatics. PET-MAD's energies favour large dipoles more than r²SCAN's do, so it probably exaggerates differences between layers. The slab's free faces can set its gap. The melt's height is fixed by an assumed volume for each oxide, which the added thickness mostly repeats.", "note": "This is one small glass. Its step scatters from glass to glass by 0.6 to 1.2 V, depending on the layer, so only the mean of many is a prediction. A state's shares are as the DFT code divides it among the atoms, and another division would give other shares.", "zero_of_the_shifts": "The blank only adds HfO₂ to HfO₂, which should shift nothing, yet its vacuum step lies 0.26 ± 0.05 V from that of the stack with no layer, for an unknown cause. So the zero of these shifts is unsure by about that much, and those from the blank were mostly more negative than the measured ones.", "threshold_shift_of_all_cells_V": {"mean": 0.137, "standard_error": 0.077, "cells": 126, "mean_from_the_stack_with_no_layer": 0.397}, "r2SCAN": {"vacuum_step_hafnia_less_silica_eV": -2.923, "slab_gap_eV": 3.354, "highest_filled_state_shares": {"O": 0.95, "Si": 0.05, "Hf": 0.0, "Al": 0.0, "Zr": 0.0}, "lowest_empty_state_shares": {"O": 0.4, "Si": 0.0, "Hf": 0.6, "Al": 0.0, "Zr": 0.0}, "threshold_shift_V": 1.352, "largest_force_left_eV_per_angstrom": 0.086, "dopants": {"Al": {"effective_coordination_number": 3.82, "oxygen_bond_angstrom": 1.77, "share_of_its_oxygens_on_Si": 0.4, "share_of_its_oxygens_on_Hf": 0.5}, "Zr": {"effective_coordination_number": 3.94, "oxygen_bond_angstrom": 1.979, "share_of_its_oxygens_on_Si": 0.62, "share_of_its_oxygens_on_Hf": 0.12}}, "Si_O_Si_bridges": 41, "oxygens_on_one_Si": 14, "O_O_bonds": 0}, "structure_from_the_learned_potentials": {"cell_angstrom": [10.5, 10.5, 29.0], "elements": "O Si Si O O Si Si O O Si O O O O O O Si Si O O O O O Si O O O O O Si O O Si Si Si O O O O O Si O Si O O Si O Si O O O O O O Si Si Si O Si O Si O O O O O Si Si Si O O O O O O O Hf O O Hf Hf O Hf O Hf O O Hf O O O Hf O O Hf O Hf O O Hf O O O O Hf O O O Hf Hf O O O Hf O Hf O Hf O O O Hf O Hf O Hf O O O Hf O O Hf O O Hf O Hf O O O Hf O O O Al O O O O O Zr O O O Al Zr O O Al O Al O Al Al", "tags": "011101101001001000001100111100000101100011010011010001100011010011011000122121121211212112122221111211222212211222212111211221121211122122112122111111111111111111111", "positions_angstrom": [[3.617, 1.126, 7.555], [1.321, 1.463, 11.025], [6.736, 1.626, 11.067], [7.758, 0.862, 10.088], [2.63, 7.328, 5.729], [4.339, 5.207, 14.979], [2.924, 2.523, 14.874], [6.095, 4.151, 5.966], [8.84, 4.345, 13.816], [1.507, 3.139, 6.352], [9.418, 0.23, 6.183], [1.921, 8.304, 10.188], [2.141, 4.634, 6.113], [0.182, 6.115, 6.175], [6.197, 2.961, 10.331], [10.441, 2.784, 6.019], [6.279, 2.517, 6.156], [1.749, 6.162, 6.505], [7.219, 9.412, 7.034], [8.988, 1.961, 8.105], [1.871, 0.056, 11.714], [3.186, 4.116, 14.644], [2.459, 2.173, 5.455], [8.832, 9.543, 7.135], [5.471, 0.763, 11.541], [5.953, 7.806, 14.529], [8.688, 7.8, 10.893], [2.402, 8.066, 12.763], [9.32, 8.074, 6.739], [2.61, 7.685, 8.824], [4.846, 8.746, 6.496], [6.202, 2.205, 7.755], [6.778, 5.261, 6.956], [8.984, 8.486, 12.32], [9.443, 6.507, 7.111], [10.479, 1.106, 10.174], [9.126, 0.873, 14.357], [1.699, 2.822, 7.946], [9.465, 6.393, 8.742], [7.808, 2.2, 5.704], [2.016, 6.734, 13.693], [5.85, 4.743, 14.739], [3.26, 8.761, 6.272], [9.152, 5.156, 10.985], [5.09, 1.649, 5.439], [9.194, 1.832, 6.481], [2.608, 1.795, 10.057], [1.554, 8.961, 11.64], [9.324, 9.931, 8.634], [6.819, 6.31, 10.164], [3.969, 6.852, 9.138], [2.619, 8.9, 7.75], [6.53, 4.688, 8.456], [0.055, 8.845, 12.194], [7.851, 0.689, 13.423], [3.077, 2.262, 8.583], [6.088, 8.315, 7.402], [6.265, 6.781, 6.911], [8.489, 6.374, 10.142], [1.324, 2.232, 15.099], [3.602, 1.123, 5.925], [4.441, 9.557, 13.769], [8.343, 5.433, 6.612], [1.749, 6.509, 8.112], [8.067, 9.823, 12.558], [3.717, 6.422, 13.903], [5.746, 3.326, 8.833], [9.157, 0.881, 9.304], [5.428, 7.211, 10.037], [5.972, 8.356, 9.034], [3.092, 10.142, 5.422], [4.138, 3.494, 8.683], [8.023, 3.004, 16.082], [0.32, 7.885, 21.555], [0.368, 9.636, 23.509], [9.514, 9.573, 19.401], [1.734, 9.635, 22.034], [9.557, 4.626, 17.703], [3.564, 2.192, 16.335], [6.983, 2.628, 22.053], [0.277, 7.906, 19.404], [5.572, 0.883, 21.564], [5.671, 9.629, 15.522], [1.577, 4.406, 17.827], [9.575, 4.379, 23.145], [4.33, 9.346, 19.381], [8.427, 9.632, 23.575], [0.184, 4.444, 19.379], [1.39, 2.65, 19.85], [8.094, 4.378, 21.766], [6.862, 6.142, 19.96], [6.983, 6.129, 22.053], [3.17, 9.633, 23.569], [8.429, 6.132, 23.575], [1.734, 2.634, 22.032], [6.395, 0.201, 17.556], [5.688, 7.888, 19.522], [7.077, 4.428, 18.097], [9.348, 2.674, 19.228], [6.986, 9.63, 22.048], [1.522, 9.646, 19.841], [6.983, 7.826, 18.001], [5.613, 2.628, 23.525], [5.568, 4.378, 21.566], [1.733, 6.135, 22.034], [2.849, 7.885, 21.75], [9.546, 6.271, 19.609], [8.098, 7.88, 21.761], [9.573, 7.881, 23.144], [5.671, 4.472, 19.483], [6.883, 9.665, 19.909], [5.569, 7.874, 21.566], [8.428, 2.628, 23.578], [9.575, 0.882, 23.143], [5.614, 6.126, 23.525], [2.846, 9.875, 18.134], [0.318, 4.383, 21.553], [5.6, 0.717, 19.379], [7.696, 9.081, 15.864], [7.926, 6.062, 15.924], [0.37, 2.634, 23.51], [2.642, 2.639, 18.011], [6.37, 2.552, 19.849], [4.316, 4.382, 23.147], [5.612, 9.63, 23.516], [2.916, 5.916, 18.073], [1.574, 6.123, 19.836], [2.852, 0.882, 21.748], [9.274, 0.781, 17.502], [4.316, 7.881, 23.147], [4.413, 6.378, 19.283], [1.157, 5.654, 12.897], [10.484, 0.936, 19.352], [2.847, 4.387, 21.751], [0.369, 6.132, 23.511], [8.085, 9.608, 17.829], [0.322, 0.888, 21.553], [4.318, 0.881, 23.145], [1.356, 0.948, 17.811], [9.755, 7.779, 17.446], [8.1, 0.881, 21.758], [8.239, 6.159, 18.001], [3.171, 2.633, 23.561], [3.171, 6.135, 23.566], [5.02, 7.609, 11.537], [7.668, 7.506, 14.937], [1.836, 7.864, 17.822], [4.003, 5.85, 16.438], [7.644, 1.949, 12.403], [3.949, 4.024, 18.654], [8.732, 7.53, 13.587], [10.455, 0.948, 15.772], [1.38, 7.019, 15.138], [6.372, 0.616, 14.22], [4.032, 9.47, 16.624], [8.42, 3.229, 17.726], [10.182, 4.34, 12.464], [3.627, 1.722, 13.697], [3.745, 1.167, 18.855], [7.617, 4.412, 15.096], [0.828, 2.681, 11.971], [4.801, 0.64, 13.111], [0.712, 9.674, 15.863], [4.651, 7.889, 13.204], [0.694, 8.024, 16.348]]}, "structure_after_r2SCAN": {"cell_angstrom": [10.5, 10.5, 29.0], "elements": "O Si Si O O Si Si O O Si O O O O O O Si Si O O O O O Si O O O O O Si O O Si Si Si O O O O O Si O Si O O Si O Si O O O O O O Si Si Si O Si O Si O O O O O Si Si Si O O O O O O O Hf O O Hf Hf O Hf O Hf O O Hf O O O Hf O O Hf O Hf O O Hf O O O O Hf O O O Hf Hf O O O Hf O Hf O Hf O O O Hf O Hf O Hf O O O Hf O O Hf O O Hf O Hf O O O Hf O O O Al O O O O O Zr O O O Al Zr O O Al O Al O Al Al", "tags": "011101101001001000001100111100000101100011010011010001100011010011011000122121121211212112122221111211222212211222212111211221121211122122112122111111111111111111111", "positions_angstrom": [[3.617, 1.126, 7.555], [1.383, 1.41, 11.005], [6.774, 1.595, 11.037], [7.829, 0.864, 10.094], [2.63, 7.328, 5.729], [4.494, 5.07, 14.771], [3.07, 2.409, 14.7], [6.095, 4.151, 5.966], [9.006, 4.228, 13.715], [1.507, 3.139, 6.352], [9.418, 0.23, 6.183], [1.928, 8.282, 10.187], [2.141, 4.634, 6.113], [0.182, 6.115, 6.175], [6.196, 2.927, 10.33], [10.441, 2.784, 6.019], [6.279, 2.517, 6.156], [1.749, 6.162, 6.505], [7.219, 9.412, 7.034], [8.988, 1.961, 8.105], [1.924, 0.016, 11.717], [3.319, 3.997, 14.471], [2.459, 2.173, 5.455], [8.832, 9.543, 7.135], [5.562, 0.65, 11.474], [6.095, 7.663, 14.411], [8.728, 7.769, 10.833], [2.469, 8.026, 12.747], [9.32, 8.074, 6.739], [2.61, 7.685, 8.824], [4.846, 8.746, 6.496], [6.202, 2.205, 7.755], [6.778, 5.261, 6.956], [9.053, 8.418, 12.255], [9.443, 6.507, 7.111], [10.539, 1.084, 10.152], [9.253, 0.764, 14.252], [1.699, 2.822, 7.946], [9.465, 6.393, 8.742], [7.808, 2.2, 5.704], [2.154, 6.609, 13.544], [5.995, 4.59, 14.516], [3.26, 8.761, 6.272], [9.141, 5.1, 10.92], [5.09, 1.649, 5.439], [9.194, 1.832, 6.481], [2.658, 1.761, 10.053], [1.609, 8.928, 11.637], [9.324, 9.931, 8.634], [6.823, 6.295, 10.156], [3.969, 6.852, 9.138], [2.619, 8.9, 7.75], [6.53, 4.688, 8.456], [0.106, 8.824, 12.167], [7.939, 0.618, 13.355], [3.077, 2.262, 8.583], [6.088, 8.315, 7.402], [6.265, 6.781, 6.911], [8.487, 6.342, 10.105], [1.493, 2.113, 15.032], [3.602, 1.123, 5.925], [4.559, 9.454, 13.741], [8.343, 5.433, 6.612], [1.749, 6.509, 8.112], [8.11, 9.727, 12.529], [3.849, 6.3, 13.745], [5.746, 3.326, 8.833], [9.206, 0.881, 9.289], [5.434, 7.191, 9.999], [5.972, 8.356, 9.034], [3.092, 10.142, 5.422], [4.138, 3.494, 8.683], [8.132, 2.825, 15.9], [0.591, 7.675, 21.352], [0.64, 9.427, 23.307], [9.779, 9.381, 19.198], [2.006, 9.425, 21.832], [9.774, 4.415, 17.494], [3.804, 2.05, 16.119], [7.255, 2.418, 21.851], [0.515, 7.694, 19.211], [5.844, 0.673, 21.362], [5.871, 9.483, 15.416], [1.8, 4.206, 17.626], [9.846, 4.169, 22.943], [4.577, 9.165, 19.245], [8.699, 9.422, 23.372], [0.416, 4.24, 19.164], [1.634, 2.437, 19.652], [8.366, 4.168, 21.564], [7.107, 5.942, 19.767], [7.255, 5.919, 21.85], [3.442, 9.423, 23.367], [8.7, 5.922, 23.372], [2.006, 2.424, 21.83], [6.617, 0.018, 17.381], [5.92, 7.689, 19.326], [7.304, 4.225, 17.925], [9.589, 2.485, 19.038], [7.258, 9.42, 21.846], [1.777, 9.418, 19.672], [7.222, 7.635, 17.829], [5.885, 2.418, 23.323], [5.839, 4.168, 21.364], [2.005, 5.925, 21.832], [3.121, 7.675, 21.548], [9.799, 6.052, 19.422], [8.369, 7.67, 21.559], [9.845, 7.671, 22.942], [5.896, 4.271, 19.284], [7.144, 9.468, 19.71], [5.84, 7.664, 21.364], [8.699, 2.418, 23.376], [9.847, 0.672, 22.941], [5.886, 5.917, 23.323], [3.076, 9.668, 17.997], [0.589, 4.174, 21.351], [5.832, 0.522, 19.19], [7.894, 8.895, 15.712], [8.049, 5.877, 15.778], [0.642, 2.424, 23.308], [2.874, 2.436, 17.792], [6.619, 2.349, 19.658], [4.588, 4.172, 22.945], [5.884, 9.421, 23.313], [3.141, 5.709, 17.88], [1.831, 5.918, 19.65], [3.123, 0.673, 21.546], [9.48, 0.625, 17.324], [4.588, 7.671, 22.945], [4.67, 6.176, 19.055], [1.305, 5.589, 12.675], [10.726, 0.75, 19.156], [3.119, 4.177, 21.548], [0.641, 5.922, 23.309], [8.318, 9.418, 17.653], [0.594, 0.678, 21.35], [4.589, 0.671, 22.943], [1.587, 0.72, 17.622], [9.957, 7.574, 17.28], [8.372, 0.671, 21.556], [8.459, 5.955, 17.818], [3.442, 2.424, 23.359], [3.442, 5.925, 23.364], [5.04, 7.603, 11.488], [7.799, 7.324, 14.798], [2.04, 7.664, 17.64], [4.217, 5.688, 16.253], [7.68, 1.903, 12.388], [4.162, 3.825, 18.47], [8.866, 7.382, 13.468], [10.66, 0.746, 15.588], [1.54, 6.757, 15.019], [6.474, 0.527, 14.169], [4.252, 9.216, 16.517], [8.629, 3.02, 17.516], [10.284, 4.299, 12.317], [3.7, 1.612, 13.491], [3.99, 0.974, 18.636], [7.739, 4.234, 14.927], [0.909, 2.619, 11.97], [4.904, 0.512, 13.034], [0.872, 9.455, 15.66], [4.753, 7.805, 13.149], [0.88, 7.82, 16.175]]}, "run_times": ["melt and quench of 2 cells with the learned potential PET-MAD, 64 runs (165 atoms): 2,112 to 6,407 s each on 4 vCPUs (AMD EPYC, Intel Xeon).", "r²SCAN relaxation, 128 runs (165 atoms): 99 to 1,020 s each on 16 vCPUs (AMD EPYC, Intel Xeon).", "HSE06 single point, 3 runs (165 atoms): 383 to 416 s each on 16 vCPUs (AMD EPYC)."]}